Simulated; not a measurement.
{"formula": "Na2CoO3", "space_group": "C2/m", "property": "electric field gradients and quadrupole couplings", "method": {"name": "r²SCAN+U (U = 2.3 eV on Co)", "program": "dft", "known_error": "In our tests on 74 crystals, none a known magnet or with a U, 83 quadrupole couplings lay typically 10% from the measured ones, but small ones can be far off, and in four salts with nearly degenerate d orbitals Fe's Mössbauer splittings were mostly 1.6 to 3 times too large."}, "notes": ["The gradients are for atoms at rest. Vzz is the tensor's principal value of largest size. A coupling is the size of eQVzz/h, for the isotope's tabulated quadrupole moment Q (Stone, IAEA, INDC(NDS)-0833, 2021). A site's number counts its element's sites in the structure's order.", "The gradients are those of the magnetic state, whose order, uneven filling of the orbitals or slight distortion can give a site a gradient or an asymmetry that the structure's symmetry forbids. Where it makes a site's atoms differ, the largest is given. An NQR line leaves out the hyperfine field of that order, which would split it.", "The remaining notes are on the crystal's structure and ground state.", "In our tests on oxides, the gap in r²SCAN with a U missed measured ones by 0.5 eV on average, and was about as often too wide as too narrow.", "r²SCAN+U can choose the wrong magnetic order, or give one to a crystal that really has none."], "caution": "The crystal's structure or ground state is in some doubt; see the notes after the results.", "structure": {"cell": {"a": 5.151, "b": 8.874, "c": 5.576, "beta": 108.92}, "sites": [["Na", "2a", 0, 0, 0], ["Na", "2d", 0, 0.5, 0.5], ["Na", "4g", 0, 0.344, 0], ["Co", "4h", 0, 0.1711, 0.5], ["O", "4i", 0.1894, 0, 0.6973], ["O", "8j", 0.2502, 0.1916, 0.3008]], "relaxed_in": "r²SCAN+U (U = 2.3 eV on Co)", "starting_structure": "a calculated one from the Alexandria database"}, "values": {"sites": {"Na1": {"Vzz_1e21_V_per_m2": -3.12, "asymmetry": 0.14, "Vzz_axis": "at 13° to its shortest bond (to O)", "isotope": "23Na", "quadrupole_coupling_size_MHz": 7.84, "highest_NQR_line_MHz": 3.93}, "Na2": {"Vzz_1e21_V_per_m2": 1.32, "asymmetry": 0.1, "Vzz_axis": "at 61° to its shortest bond (to O)", "isotope": "23Na", "quadrupole_coupling_size_MHz": 3.32, "highest_NQR_line_MHz": 1.66}, "Na3": {"Vzz_1e21_V_per_m2": -2.15, "asymmetry": 0.3, "Vzz_axis": "at 38° to its shortest bond (to O)", "isotope": "23Na", "quadrupole_coupling_size_MHz": 5.42, "highest_NQR_line_MHz": 2.75}, "Co": {"Vzz_1e21_V_per_m2": -14.7, "asymmetry": 0.2, "isotope": "59Co", "quadrupole_coupling_size_MHz": 150, "highest_NQR_line_MHz": 31.9}, "O1": {"Vzz_1e21_V_per_m2": -12.4, "asymmetry": 0.33, "isotope": "17O", "quadrupole_coupling_size_MHz": 7.66, "highest_NQR_line_MHz": 2.25}, "O2": {"Vzz_1e21_V_per_m2": -9.65, "asymmetry": 0.6, "isotope": "17O", "quadrupole_coupling_size_MHz": 5.97, "highest_NQR_line_MHz": 1.69}}}, "ground_state": {"method": "r²SCAN+U", "program": "dft", "energy_above_hull_meV_per_atom": 43, "magnetic_order": "antiferromagnetic"}, "notes_on_the_results": {"notes": ["The remaining notes are on the crystal's structure and ground state.", "The electrons with a U may settle in several states, and this is the lowest that a search found in this cell."]}, "run_times": {"this_property": ["r²SCAN+U single point with electric field gradients (12 atoms, 336 k-points, spin-polarised): 72 s on 16 vCPUs (Intel Xeon)."]}}